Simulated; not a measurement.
{"formula": "Eu5Si3O12F", "space_group": "P-1", "property": "a calculation that gave no result", "of": {"calculation": "Bader's analysis"}, "method": {"name": "Bader's analysis, for the crystal as relaxed in r²SCAN", "program": "dft"}, "notes": ["The remaining notes are on the crystal's structure and ground state.", "r²SCAN can make the volume of a compound of divalent Eu 5% too small. It also binds trivalent Eu too weakly, by about 0.6 eV for each Eu atom beyond its usual error, in our test against measurement.", "r²SCAN can choose the wrong magnetic order in a metal."], "caution": "The crystal's structure or ground state is in some doubt; see the notes after the results.", "structure": {"cell": {"a": 7.055, "b": 9.547, "c": 9.601, "alpha": 119.79, "beta": 90.61, "gamma": 90.41}, "sites": [["Eu", "2i", 0.0005, 0.1528, 0.34], ["Eu", "2i", 0.236, 0.5057, 0.745], ["Eu", "2i", 0.2507, 0.7456, 0.2555], ["Eu", "2i", 0.2612, 0.253, 0.9882], ["Eu", "2i", 0.4997, 0.8359, 0.6906], ["Si", "2i", 0.2326, 0.8987, 0.0287], ["Si", "2i", 0.2582, 0.1321, 0.6049], ["Si", "2i", 0.2603, 0.4759, 0.3653], ["O", "2i", 0.0572, 0.2264, 0.633], ["O", "2i", 0.0584, 0.8447, 0.1032], ["O", "2i", 0.0943, 0.4414, 0.2327], ["O", "2i", 0.2231, 0.8136, 0.8343], ["O", "2i", 0.2284, 0.3742, 0.4593], ["O", "2i", 0.2305, 0.0961, 0.1187], ["O", "2i", 0.2582, 0.0139, 0.6809], ["O", "2i", 0.2704, 0.6689, 0.4897], ["O", "2i", 0.284, 0.0346, 0.4104], ["O", "2i", 0.4193, 0.2718, 0.696], ["O", "2i", 0.4283, 0.8522, 0.0869], ["O", "2i", 0.4512, 0.4002, 0.2591], ["F", "2i", 0.2525, 0.5104, 0.9957]], "relaxed_in": "r²SCAN", "starting_structure": "a measured one from the Crystallography Open Database"}, "ground_state": {"method": "r²SCAN", "program": "dft", "energy_above_hull_meV_per_atom": 0, "magnetic_order": "ferromagnetic", "kind_of_order_is_decided_in_this_method": false}, "notes_on_the_results": {"notes": ["The DFT code has no result, since this run didn't finish.", "The remaining notes are on the crystal's structure and ground state.", "The crystal's relaxation began in space group P6_3/m with 42 atoms in the primitive cell, and didn't keep that symmetry.", "Its Eu has a moment of about 6 μB, which marks it as trivalent, or nearly so. The real trivalent ion has no moment in its ground state, since its orbital moment, which is left out here, cancels its spin. r²SCAN also puts its one empty majority-spin 4f level at or just above the Fermi level, which closes any real gap or makes it far too narrow.", "The magnetic order is undecided, since the lowest states are too close to rank with confidence.", "The ground state's Fermi level lies less than 0.1 eV above a gap of about 0.4 eV, with 4 electrons between them for every 42 atoms, and less than 0.1 eV below a gap of about 3.2 eV, with 6 holes between them for every 42 atoms. r²SCAN puts europium's filled 4f states too high, which often closes a gap, and then makes its magnetic order unreliable. In that functional the crystal's electrons nearly fill whole bands, so the real one may well be a semiconductor."]}, "run_times": {"this_calculation": ["r²SCAN single point with Bader charges, with its SCF unconverged, 2 runs (84 atoms, 144 k-points, spin-polarised): 2.6 to 4.9 h each on 32 vCPUs (AMD EPYC).", "r²SCAN single point with Bader charges, out of memory (84 atoms, 144 k-points, spin-polarised): 4 s on 32 vCPUs (AMD EPYC).", "Together these used 240 vCPU-hours."]}}